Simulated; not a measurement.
{"formula": "Gd3O4Br", "space_group": "Cmcm", "property": "magnetic ground state among collinear orders", "method": {"name": "r²SCAN", "program": "dft", "known_error": "On compounds whose moments are Gd's in our tests, it told rightly whether a magnet has a net moment or is an antiferromagnet in 74 of 88, and gave a net moment to 14 of the 68 antiferromagnets. Its competing phases and elements may have used any of our builds. Put on one zero, their energies agreed within 0.13 meV per atom in nine of ten, but about one magnetic run in fifty ended in another state."}, "notes": ["The moments are spins alone, and a site's is that within a sphere whose radius is about 0.4 of its atom's shortest bond.", "A label such as Gd1 counts that element's sites, in the structure's order.", "The gap in r²SCAN is typically 20 to 30% too narrow, by our tests."], "caution": "Some of these results are doubtful; see the notes after them.", "structure": {"cell": {"a": 4.108, "b": 11.934, "c": 11.815}, "sites": [["Gd", "4c", 0, 0.3807, 0.25], ["Gd", "8f", 0, 0.3168, 0.6025], ["O", "4c", 0, 0.5652, 0.25], ["O", "4c", 0, 0.8053, 0.25], ["O", "8f", 0, 0.2692, 0.09], ["Br", "4a", 0, 0, 0]], "relaxed_in": "r²SCAN", "starting_structure": "a calculated one, made by putting other elements into a structure from the Materials Project or the Crystallography Open Database and relaxing it with the learned potential PET-OMat"}, "values": {"magnetic_order": "antiferromagnetic", "kind_of_order_is_decided_in_this_method": true, "net_moment_μB_per_formula_unit": 0.0, "site_moments_μB": {"Gd1": [6.82, -6.82], "Gd2": [6.84, -6.84]}, "list_of_orders": [{"order": "the ground state's order (spins opposed in none of the Gd2–Gd2 pairs at 3.48 Å, all at 3.55 Å, all of the Gd1–Gd2 pairs at 4.01 Å, none at 4.23 Å, all of the Gd2–Gd2 pairs at 6.47 Å and all of the Gd1–Gd1 pairs at 6.56 Å)", "energy_meV_per_magnetic_atom": -5.1}, {"order": "spins opposed in none of the Gd2–Gd2 pairs at 3.48 Å, all at 3.55 Å, none of the Gd1–Gd2 pairs at 4.01 Å, none at 4.23 Å, none of the Gd2–Gd2 pairs at 6.47 Å and none of the Gd1–Gd1 pairs at 6.56 Å", "energy_meV_per_magnetic_atom": -4.9}, {"order": "spins opposed in all of the Gd2–Gd2 pairs at 3.48 Å, all at 3.55 Å, half of the Gd1–Gd2 pairs at 4.01 Å, half at 4.23 Å, all of the Gd2–Gd2 pairs at 6.47 Å and all of the Gd1–Gd1 pairs at 6.56 Å", "energy_meV_per_magnetic_atom": -4.3}, {"order": "parallel spins", "energy_meV_per_magnetic_atom": 0}]}, "ground_state": {"method": "r²SCAN", "program": "dft", "energy_above_hull_meV_per_atom": 0}, "notes_on_the_results": {"notes": ["By their coarse meshes of k-points, the list's energies can be several meV off.", "Spins are parallel out to 3.48 Å, and opposed in all of the Gd2–Gd2 pairs at 3.55 Å and in all of the Gd1–Gd2 pairs at 3.58 Å. The spins form alternating (001) layers, 1.7 to 2.4 Å apart. The pairs that Br bridges at over 140° are Gd–Br–Gd at 6.47 Å (180°), all opposed.", "This is the lowest state found from 22 collinear starts. The list's distances and energies, per Gd, are from rougher runs with fewer k-points, on the structure relaxed from parallel spins. With the full k-points, and relaxed only where that promised a gain, this state lies 5.1 meV per Gd below parallel spins. Relaxing this order promised next to no gain, so its structure is the one to which the parallel start relaxed. The list leaves out further states, from −4.3 up."]}}